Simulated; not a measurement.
{"formula": "Mg14FeSn", "space_group": "P-6m2", "property": "Mössbauer parameters", "of": {"nucleus": "119Sn"}, "method": {"name": "r²SCAN", "program": "dft", "known_error": "In our tests its isomer shifts missed 27 measured ones by 0.12 mm/s on average, and its splittings were typically a quarter off, and too large for tin(II)."}, "notes": ["The parameters are for atoms at rest. Velocities are for the γ ray of 23.87 keV. The splitting has the sign of eQVzz, for the excited level's tabulated quadrupole moment Q of −132 mb (Stone, IAEA, INDC(NDS)-0833, 2021).", "The hyperfine field rests on the calculated magnetic order, leaves out its orbital and dipolar parts, and isn't given as a value. At Sb in Pd₂MnSb it was 15% too large (Phys. Rev. C 13, OSTI 7362589).", "The isomer shift is against CaSnO₃ or SnO₂, from the density at the nucleus by a straight line that is fitted to the measured shifts of 27 sites. How well it ranks similar crystals hasn't been tested.", "Spin–orbit coupling is left out, which can move the gradients at and beside Sn. In our tests it moved some heavy elements' by next to nothing, and Bi's in Bi₂Se₃ by over half.", "The gradients are those of the magnetic state, whose order, uneven filling of the orbitals or slight distortion can give a site a gradient or an asymmetry that the structure's symmetry forbids.", "The remaining notes are on the crystal's structure and ground state.", "r²SCAN puts the magnetic metals Cr, Fe and Co too low in energy beside many of their compounds, so one that has been made can seem unstable, most of all where that element is among its competing phases.", "r²SCAN can give a metal moments that are too large, or that the real one lacks, and can choose the wrong order."], "caution": "Some of these results are doubtful; see the notes after them.", "values": {"sites": {"Sn": {"isomer_shift_mm_per_s": 2.2, "quadrupole_splitting_mm_per_s": 0.02, "contact_hyperfine_field_T": null}}}, "structure": {"cell": {"a": 6.274, "c": 10.114}, "sites": [["Mg", "2g", 0, 0, 0.2508], ["Mg", "3j", 0.8343, 0.1657, 0], ["Mg", "3k", 0.833, 0.167, 0.5], ["Mg", "6n", 0.4971, 0.5029, 0.2425], ["Fe", "1c", "1/3", "2/3", 0], ["Sn", "1d", "1/3", "2/3", 0.5]], "relaxed_in": "r²SCAN", "starting_structure": "a calculated one from the Alexandria database"}, "ground_state": {"method": "r²SCAN", "program": "dft", "energy_above_hull_meV_per_atom": 97, "magnetic_order": "ferromagnetic"}, "notes_on_the_results": {"notes": ["At Sn, a coarser mesh of k-points changes the quadrupole splitting by 0.02 mm/s.", "So its gradient, in 10²¹ V/m², isn't given as a value: Vzz = −0.23 along c and η = 0.", "At Sn the calculation gives a contact hyperfine field of +6.0 T, counted as positive along the crystal's net spin moment.", "By Löwdin's projections, Sn's valence shell holds 1.85 s and 4.22 p electrons, of which the p orbital along the axis of Vzz holds 1.43 electrons, and the two across it 1.39 each on average. These counts move charge from anions to cations, so they compare only between sites with like neighbours, and to about 0.03 electron. In our tests an imbalance of under 0.2 electron followed the gradient poorly. In a few test crystals an s electron was worth about +3.6 mm/s of shift, and a p electron −0.4.", "The remaining notes are on the crystal's structure and ground state.", "A non-collinear magnetic order, of which none was calculated, is likely to be lower."]}, "run_times": {"this_property": ["r²SCAN single point with electric field gradients, 2 runs (16 atoms, spin-polarised): 43 s (700 k-points) and 52 s (320 k-points) on 16 vCPUs.", "r²SCAN single point (16 atoms, 756 k-points, spin-polarised): 2.4 min on 16 vCPUs (AMD EPYC).", "Together these used 63 vCPU-minutes."]}}